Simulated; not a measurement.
{"formula": "ScPt7P2", "space_group": "I4/mmm", "property": "electric field gradients and quadrupole couplings", "method": {"name": "r²SCAN", "program": "dft", "known_error": "In our tests on 74 crystals, 83 quadrupole couplings of various elements lay typically 10% from the measured ones, and within 25% four times in five, though small ones can be far off."}, "notes": ["The gradients are for atoms at rest. Vzz is the tensor's principal value of largest size. A coupling is the size of eQVzz/h, for the isotope's tabulated quadrupole moment Q (Stone, IAEA, INDC(NDS)-0833, 2021). A site's number counts its element's sites in the structure's order.", "Spin–orbit coupling is left out, which can move the gradients at and beside Pt. In our tests it moved some heavy elements' by next to nothing, and Bi's in Bi₂Se₃ by over half."], "caution": "Some of these results are doubtful; see the notes after them.", "values": {"sites": {"Sc": {"Vzz_1e21_V_per_m2": -0.05, "asymmetry": 0.0, "Vzz_axis": "along c", "isotope": "45Sc", "quadrupole_coupling_size_MHz": 0.244, "highest_NQR_line_MHz": 0.052}, "Pt1": {"Vzz_1e21_V_per_m2": null}, "Pt2": {"Vzz_1e21_V_per_m2": null}, "Pt3": {"Vzz_1e21_V_per_m2": null}, "P": {"Vzz_1e21_V_per_m2": 0.58, "asymmetry": 0.0}}}, "structure": {"cell": {"a": 3.941, "c": 20.025}, "sites": [["Sc", "2a", 0, 0, 0], ["Pt", "2b", 0, 0, 0.5], ["Pt", "4d", 0, 0.5, 0.25], ["Pt", "8g", 0, 0.5, 0.1029], ["P", "4e", 0, 0, 0.3274]], "relaxed_in": "r²SCAN", "starting_structure": "a calculated one from the Alexandria database"}, "ground_state": {"method": "r²SCAN", "program": "dft", "energy_above_hull_meV_per_atom": 61, "magnetic_order": "none"}, "notes_on_the_results": {"notes": ["In 10²¹ V/m², Vzz comes out as −8.85 (asymmetry 0.00) at Pt1, +2.76 (asymmetry 0.00) at Pt2 and +4.8 (asymmetry 0.36) at Pt3. That isn't given as a value, since it's what is left of large parts that cancel, on which our codes have disagreed.", "At Sc, a coarser mesh of k-points changes the gradient by 18%.", "At P, a coarser mesh of k-points may change the gradient by up to a quarter, or by 0.04 × 10²¹ V/m² where it is small."]}, "run_times": {"this_property": ["r²SCAN single point with electric field gradients, 2 runs (10 atoms): 28 s (2,700 k-points) and 29 s (1,600 k-points) on 16 vCPUs (Intel Xeon)."]}}